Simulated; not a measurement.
{"formula": "Ba3In9Sn2", "space_group": "Immm", "property": "relaxed structure and formation energy", "method": {"name": "r²SCAN", "program": "dft", "known_error": "On alloys and other crystals with few anions or none in our tests, it missed measured formation enthalpies by 0.05 eV per atom and volumes by 1.5% on average. Its competing phases and elements may have used any of our builds. Put on one zero, their energies agreed within 0.13 meV per atom in nine of ten, but about one magnetic run in fifty ended in another state."}, "notes": ["A learned potential took the relaxation's first steps, and DFT finished it. No distortion of lower symmetry was looked for, except any that an order of spins or orbitals brings, so the crystal may be unstable against one.", "The values with spin–orbit coupling rest on a further run, with no atom moved. All the others leave it out.", "The hull is built from a list of measured and predicted phases of these elements, in the same method. Most of those were relaxed by a learned potential and then loosely by DFT, which in a few left the potential's cell as it was.", "The states at the Fermi level are averaged over about 0.1 eV.", "A label such as Ba1 counts that element's sites, in the structure's order.", "The formation energy is relative to bcc Ba, tetragonal In and grey Sn.", "Our list of phases has no other structure of this formula, so none was compared.", "r²SCAN puts grey tin, the reference for Sn, about 0.1 eV per atom too far below white tin, the metal (against the real difference in Mehl et al., arXiv:2010.07168). So a metal's formation energy can be about 0.1 eV too high for each Sn atom, as our fit to measured intermetallics also finds, with a wide scatter. That changes its energy above the hull only where elemental Sn is a competing phase."], "structure": {"cell": {"a": 5.033, "b": 11.379, "c": 14.858}, "sites": [["Ba", "2a", 0, 0, 0], ["Ba", "4i", 0, 0, 0.3182], ["In", "2d", 0.5, 0, 0.5], ["In", "8l", 0, 0.2711, 0.147], ["In", "8l", 0, 0.3724, 0.3354], ["Sn", "4h", 0, 0.2173, 0.5]], "relaxed_in": "r²SCAN", "before_relaxation": {"source": "a calculated one from the Alexandria database", "space_group": "Immm", "cell": {"a": 5.054, "b": 11.471, "c": 15.014}, "sites": [["Ba", "2a", 0, 0, 0], ["Ba", "4i", 0, 0, 0.3174], ["In", "2d", 0.5, 0, 0.5], ["In", "8l", 0, 0.2726, 0.1459], ["In", "8l", 0, 0.3724, 0.3344], ["Sn", "4h", 0, 0.2166, 0.5]]}}, "values": {"formation_energy_eV_per_atom": -0.469, "energy_above_hull_meV_per_atom": 55, "cohesive_energy_eV_per_atom": 2.91, "band_gap_eV": 0.0, "states_at_fermi_level_per_eV_per_atom": 0.42, "unenhanced_sommerfeld_coefficient_mJ_per_K2_per_mol_of_atoms": 0.98, "density_g_per_cm3": 6.57, "volume_Å3_per_atom": 30.39, "magnetic_order": "none", "formation_energy_with_spin_orbit_eV_per_atom": -0.472, "band_gap_with_spin_orbit_eV": 0.0, "states_at_fermi_level_with_spin_orbit_per_eV_per_atom": 0.42, "dimensions_of_bonding": 3, "is_polar": false, "nearest_neighbours_Å": {"In–In": 2.91, "In–Sn": 3.02, "Ba–In": 3.66}, "neighbours": {"Ba1": "12 In (4 at 3.78 and 8 at 3.80 Å) and 4 Sn at 4.08 Å", "Ba2": "12 In at 3.66 to 4.00 Å and 2 Sn at 3.66 Å", "In1": "4 In at 3.40 Å, 4 Sn at 3.53 Å and 4 Ba at 3.69 Å [cuboctahedron]", "In2": "4 In (2 at 3.01, 1 at 3.03 and 1 at 3.40 Å), 2 Sn at 3.33 Å and 4 Ba (2 at 3.66, 1 at 3.78 and 1 at 4.00 Å) [2 more In at 3.99 Å]", "In3": "4 In (1 at 2.91, 2 at 3.01 and 1 at 3.03 Å), 1 Sn at 3.02 Å and 4 Ba (2 at 3.70 and 2 at 3.80 Å)", "Sn": "8 In (2 at 3.02, 4 at 3.33 and 2 at 3.53 Å) and 4 Ba (2 at 3.66 and 2 at 4.08 Å) [distorted cuboctahedron]"}, "lowest_mixture_of_other_formulas": [{"formula": "BaIn4", "space_group": "I4/mmm", "share_of_atoms": 0.804, "formation_energy_eV_per_atom": -0.513, "structure_is_from": "the Materials Project"}, {"formula": "BaSn2", "space_group": "P-3m1", "share_of_atoms": 0.161, "formation_energy_eV_per_atom": -0.696, "structure_is_from": "the Materials Project"}, {"formula": "Sn", "share_of_atoms": 0.036}], "energy_above_that_mixture_meV_per_atom": 55}, "notes_on_the_results": {"notes": ["The relaxed crystal is itself among the listed phases, one from Alexandria.", "No moments survive from a start with parallel spins."]}, "run_times": {"relaxation_and_ground_state": ["The learned potential PET-MAD, first guess at the structure, which DFT may not use (14 atoms): 11 s on 4 vCPUs (AMD EPYC).", "r²SCAN single point, 2 runs (14 atoms): 18 s (96 k-points, light settings) and 24 s (24 k-points, spin-polarised) on 4 vCPUs (AMD EPYC).", "r²SCAN single point, 2 runs (14 atoms): 10 s (96 k-points, spin-polarised, light settings) and 13 s (288 k-points) on 16 vCPUs (AMD EPYC).", "r²SCAN relaxation, 2 runs (14 atoms, 5 steps): 13 s (96 k-points) and 26 s (288 k-points) on 16 vCPUs (AMD EPYC).", "r²SCAN single point with band energies (14 atoms, 135 k-points, bands at 114 k-points): 20 s on 16 vCPUs (AMD EPYC).", "r²SCAN single point with density of states (14 atoms, 60 k-points, 480-point k-mesh for the density of states): 17 s on 16 vCPUs (AMD EPYC).", "r²SCAN+SOC single point with density of states (14 atoms, 60 k-points, 480-point k-mesh for the density of states): 58 s on 16 vCPUs (AMD EPYC).", "Together these used 45 vCPU-minutes."]}}